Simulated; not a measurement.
{"reaction": "SiH3(NHMe) → SiH3 + NHMe", "what": "Loss of NHMe from (methylamino)silane as a radical, in the gas", "ligands": {"NHMe": "methylamido"}, "about": "Each species is calculated as one uncharged molecule in vacuum, in its lowest form found, whatever its form in a real solid, liquid or vapour. Molecules are chosen to fill series, and some have never been made.", "series": ["Loss of NHMe from MH3(NHMe) as a radical, in the gas", "Loss of X from SiH3X as a radical, in the gas", "Loss of NHMe from Si(NHMe)Z3 as a radical, in the gas"], "method": {"program": "The DFT code, in Gaussian basis sets, with all electrons and scalar relativity (X2C).", "structures": "Shapes, conformers and spins were searched with the learned potential OrbMol-v2. The lowest few of each spin were then relaxed in PBE0-D3(BJ), which also gave the harmonic vibrations. That used x2c-TZVPPall on C and H, and the energies' basis on other atoms.", "energies": "Single points on those structures, each with a search for lower electronic states, in x2c-TZVPPall (quadruple zeta from K on) with added diffuse functions, and with no counterpoise correction. Open shells are unrestricted, and so is a singlet where that lowers it. Each species has the spin that is lowest in ωB97M-V, which is the main method. ωB97M(2) is a double hybrid.", "CCSD(T)": "On restricted Hartree–Fock orbitals, in x2c-TZVPPall, plus MP2's change on going to x2c-QZVPPall with added diffuse functions. Hf to Hg instead have cc-pwCVTZ-PP and cc-pwCVQZ-PP, with core potentials. The valence is correlated, with any shells just under it, and the rest is frozen. It isn't extrapolated to a complete basis.", "thermal_terms": "An ideal gas at 1 bar, of rigid rotors with PBE0-D3(BJ)'s unscaled harmonic vibrations. The entropy of modes under about 100 cm⁻¹ is damped by Grimme's formula. Only one conformer counts, so entropies and free energies of floppy molecules are rough. All the methods share these terms, and the spin–orbit shift.", "charges_and_bond_orders": "Intrinsic charges and spin populations come from the DFT code's own form of intrinsic atomic orbitals, and bond orders are Wiberg–Mayer indices in similar orbitals.", "spin_orbit_coupling": "Only degenerate radicals' first-order lowering is counted, from their PBE0 orbitals, or for a free atom from the DFT code's built-in PBE atom."}, "check_against_measurements": "This reaction counts as unchecked, as the check had too few cases like it. On 36 measured main-group bond enthalpies (nearly all to H, halogens or alkyls, and none of them to Ga or In), ωB97M-V is off by a mean of 10 kJ/mol (3.1%), and passes the marks that were set beforehand.", "check_of_the_search": "Of 139 random reactions that were searched again, with 2.5 times the effort and other random starts, 0 of 263 species and 2 of 32 saddles came out over 4 kJ/mol lower. The largest fall in a barrier was 41 kJ/mol (13%). The reaction enthalpies moved by a mean of 0.1 kJ/mol (0.04%). That leaves out 1 whose repeat hadn't ended.", "products_less_reactants": {"enthalpy_at_298_K_kJ_per_mol": {"ωB97M-V": 402.6, "PBE0-D3(BJ)": 379.7, "r²SCAN-D4": 365.6, "ωB97M(2)": 404.7, "CCSD(T)": 398.0}, "agreement": "The 5 values agree on its sign. They span 39 kJ/mol, or 10% of ωB97M-V's.", "its_parts_kJ_per_mol": {"ωB97M-V electronic energy": 420.9, "spin–orbit shift": 0.0, "PBE0-D3(BJ) zero-point energy": -23.3, "heating to 298 K": 5.0}, "PBE0-D3(BJ)_entropy_at_298_K_J_per_mol_K": 156, "ωB97M-V_Gibbs_energy_at_1_bar_kJ_per_mol": {"298 K": 356, "500 K": 324, "700 K": 292}, "D3(BJ)_dispersion's_part_of_PBE0's_value_kJ_per_mol": 6.3}, "the_broken_bond_in_PBE0-D3(BJ)": {"ligand": "NHMe", "distances_Å": {"Si–N": 1.716}, "bond_order": 0.91, "relaxed_force_constant_N_per_m": 408, "ligand's_intrinsic_charge_e": -0.35, "ligand's_Bader_charge_e": -0.78, "electronic_energy_to_part_the_unrelaxed_fragments_kJ_per_mol": 404, "their_relaxation_afterwards_kJ_per_mol": {"the rest": -2, "the ligand": -6}}, "ceilings_on_the_rate": {"method": "A rough ceiling, as no path was searched: the equilibrium constant, times the rate at which the two products would rejoin if every collision of hard spheres 5 Å across did so, and at most kT/h. A barrier to rejoining, a change of spin or the need to line up makes the real rate lower, perhaps by powers of ten. It's the forward rate alone, in the high-pressure limit, so a small molecule at a reactor's pressure can be far slower, and a surface far faster. The rates aren't checked against measurements, and an error of 10 kJ/mol changes one 8-fold at 300 °C. The methods share their entropies, whose error can be tenfold too, and isn't in the spread.", "200 °C": {"log10_of_the_rate_per_s": {"ωB97M-V": -26.2, "PBE0-D3(BJ)": -23.7, "r²SCAN-D4": -22.1, "ωB97M(2)": -26.5, "CCSD(T)": -25.7}, "spread_across_methods_in_powers_of_ten": 4.3, "in_ωB97M-V": {"set_by": "the products' parting", "ΔH_kJ_per_mol": 403, "log10_of_the_prefactor_of_exp(−ΔH/RT)_per_s": 18.2}}, "300 °C": {"log10_of_the_rate_per_s": {"ωB97M-V": -18.5, "PBE0-D3(BJ)": -16.4, "r²SCAN-D4": -15.1, "ωB97M(2)": -18.7, "CCSD(T)": -18.1}, "spread_across_methods_in_powers_of_ten": 3.6, "in_ωB97M-V": {"set_by": "the products' parting", "ΔH_kJ_per_mol": 402, "log10_of_the_prefactor_of_exp(−ΔH/RT)_per_s": 18.2}}, "400 °C": {"log10_of_the_rate_per_s": {"ωB97M-V": -13.1, "PBE0-D3(BJ)": -11.3, "r²SCAN-D4": -10.2, "ωB97M(2)": -13.2, "CCSD(T)": -12.7}, "spread_across_methods_in_powers_of_ten": 3.0, "in_ωB97M-V": {"set_by": "the products' parting", "ΔH_kJ_per_mol": 402, "log10_of_the_prefactor_of_exp(−ΔH/RT)_per_s": 18.1}}}, "species": [{"species": "SiH3(NHMe)", "name": "(methylamino)silane", "formula": "CH7NSi", "spin": "singlet", "starts_relaxed": {"by the learned potential": 16, "by DFT, until clearly higher": 1}, "in_PBE0-D3(BJ)": {"bonds_to_the_centre": [{"ligand": "H", "count": 3, "distances_Å": {"Si–H": 1.487}, "bond_order": 0.93, "relaxed_force_constant_N_per_m": 278, "ligand's_intrinsic_charge_e": -0.14}, {"ligand": "NHMe", "count": 1, "distances_Å": {"Si–N": 1.716}, "bond_order": 0.91, "relaxed_force_constant_N_per_m": 408, "ligand's_intrinsic_charge_e": -0.35}], "angles_degrees": {"H–Si–H": [107, 108, 111], "H–Si–N": [107, 109, 115]}, "centre's_charge_e": {"intrinsic": 0.8, "Bader": 2.83}, "dipole_moment_D": 1.23, "highest_filled_level_eV": -6.81, "orbital_gap_eV": 6.56, "zero_point_energy_kJ_per_mol": 207.2, "entropy_at_298_K_J_per_mol_K": 306, "strongest_harmonic_infrared_bands_[cm⁻¹,km/mol]": [[960, 159], [984, 117], [2160, 174], [2209, 93], [2226, 119]], "atoms_Å": "Si 0.000 0.000 0.000; H 0.038 -0.127 -1.481; H -0.777 1.241 0.304; H 1.368 0.164 0.554; C -1.936 -1.980 0.255; N -0.651 -1.446 0.654; H -2.786 -1.525 0.780; H -2.084 -1.811 -0.814; H -1.977 -3.060 0.417; H -0.378 -1.703 1.588"}}, {"species": "SiH3", "name": "silyl radical", "formula": "H3Si", "spin": "doublet", "⟨S²⟩_in_ωB97M-V": 0.751, "starts_relaxed": {"by the learned potential": 16, "by DFT, until clearly higher": 3}, "in_PBE0-D3(BJ)": {"bonds_to_the_centre": [{"ligand": "H", "count": 3, "distances_Å": {"Si–H": 1.485}, "bond_order": 0.98, "relaxed_force_constant_N_per_m": 282, "ligand's_intrinsic_charge_e": -0.1}], "angles_degrees": {"H–Si–H": [111]}, "centre's_charge_e": {"intrinsic": 0.3, "Bader": 2.0}, "centre's_intrinsic_spin_population": 1.01, "dipole_moment_D": 0.01, "highest_filled_level_eV": -6.4, "orbital_gap_eV": 3.84, "zero_point_energy_kJ_per_mol": 55.4, "entropy_at_298_K_J_per_mol_K": 217, "strongest_harmonic_infrared_bands_[cm⁻¹,km/mol]": [[746, 54], [925, 114], [2195, 7], [2235, 209]], "atoms_Å": "Si 0.000 0.000 0.000; H 1.078 -0.775 -0.666; H 0.330 1.447 0.047; H -0.283 -0.531 1.358"}}, {"species": "NHMe", "name": "methylaminyl radical", "formula": "CH4N", "smiles": "C[NH]", "spin": "doublet", "⟨S²⟩_in_ωB97M-V": 0.754}], "run_times": ["search over shapes, conformers and spins, with the learned potential OrbMol-v2, 3 runs (4 to 10 atoms): 11 to 21 s each on 4 vCPUs (AMD EPYC).", "PBE0-D3(BJ) relaxations and vibrations, in the DFT code, 3 runs (4 to 10 atoms): 10 to 46 s each on 4 vCPUs (AMD EPYC).", "single points in four functionals, with PBE0's charges and bond orders, in the DFT code, 3 runs (4 to 10 atoms): 11 to 52 s each on 4 vCPUs (AMD EPYC).", "CCSD(T) in a triple-zeta basis, and MP2 in a quadruple-zeta one, in the DFT code (10 atoms): 21 s on 8 vCPUs (AMD EPYC).", "CCSD(T) in a triple-zeta basis, and MP2 in a quadruple-zeta one, in the DFT code, 2 runs (4 to 6 atoms): 4 to 11 s each on 4 vCPUs (AMD EPYC).", "PBE0-D3(BJ) single points of the two unrelaxed fragments, in the DFT code (4 atoms): 7 s on 4 vCPUs (AMD EPYC)."]}